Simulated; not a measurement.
{"film": "MoSi2", "face": "tetragonal MoSi₂(110)", "precursor": "MoF5", "co_reactants": ["SiH2I2"], "about": "A calculated cycle of thermal atomic layer deposition (ALD), in growth on one face of the film itself, so it says nothing of nucleation on another material. Its values are calculated, and use a measurement only where they say so. The precursor and the process may never have been tried, and volatility wasn't calculated. * marks an adsorbed species, (g) a gas and (s) a solid. Formulas show which atoms are joined, and no multiple bonds.", "caveat": "In rev-vdW-DF2's tests of this slab with Cl, CO and an adatom, a finer k-mesh than the energies' moved an energy of adsorption by up to 0.005 eV (0.2%), a wider cell (where the site was the same) by 0.007 eV (0.3%), and more held layers by 0.04 eV (2.1%), where the percentages are of those energies' mean size. The film is taken to be this form of the crystal, though it may grow in another, or be amorphous.", "series": ["Thermal ALD on tetragonal MoSi₂(110) with SiH2I2, in which the metal's precursor changes", "Thermal ALD on tetragonal MoSi₂(110) from MoF5, in which the co-reactant changes", "Thermal ALD from MoF5 and SiH2I2, in which the film or its face changes"], "conditions": "MoF5 at 10 Pa for 2 s, then SiH2I2 at 100 Pa for 10 s, each followed by 5 s in vacuum. Single MoF5 units are in equilibrium with larger molecules, which are taken to land as such units with no barrier.", "method": {"slab": "The slab was cut from the crystal at rev-vdW-DF2's lattice (a = 3.215, c = 7.867 Å), and is 6.8 Å thick, with its lowest 50% of atoms held and Mo and Si outermost. In rev-vdW-DF2 its surface energy is 8% above that of the lowest face that was tried, (112), at chemical potentials midway between those of the film's equilibria with its two neighbouring solids.", "dft": "Plane-wave PAW DFT in our DFT code. Each adsorbed fragment and each step was calculated alone on a slab about 11 to 14 Å wide. Learned potentials proposed poses and paths, and rev-vdW-DF2 gave the structures and the adsorbates' harmonic vibrations. r²SCAN+rVV10, optB88-vdW and RPBE are single points on those. optB88-vdW is close kin to rev-vdW-DF2, so their agreement shows little. RPBE has no dispersion, and can leave a molecule unbound on those structures, which acts as a false barrier to its landing, so its kinetics means little for bulky precursors.", "network": "The steps were listed by rule: the loss of each ligand, the scissions of small fragments, chosen transfers of H and of ligands, and the ways to volatile products. A step outside that list may be faster. A metal complex or silane that any of our cycles doses is taken only in the pose in which it lands, even where a step makes it on the face. Some have a form that is lower by 0.2 to about 2 eV, so such a step can be far too slow.", "rates": "Harmonic transition-state theory, on the adsorbates' own modes less a saddle's lowest, with those under 50 cm⁻¹ raised to that, and ideal gases with their full entropy. There's no tunnelling, and equivalent paths count once. Diffusion and a molecule's landing in its adsorbed state are assumed to have no barrier. An atom joins or leaves a solid, with no barrier, as a bare adatom. On a flat face a lone one usually lies well above the solid, so the last ligand may leave more easily at a real step or island. A metal atom can also do so with one of the face's O, as at a kink, and in a further run with one halogen. Either can give etching, which may or may not be real. Where DFT's layers of a compound film's own elements, or of Al or Zn, gather into islands, atoms also pass straight between those and the solids, which can speed etching as well as growth, though a step's values are a lone adatom's. Other atoms first have to leave theirs.", "simulation": "Our own mean-field rate equations, with 15 sites a nm² and nothing fitted to measurements, ran from the clean face for up to 100 cycles. Residues can go on building up for thousands, so even a growth that isn't marked as still changing may later fall, or stop. By-products never return, one with a metal, Si or B but no C or H leaves no faster than its vapour pressure in that functional allows (where it isn't also a reactant, and the calculated solids and 100 Pa of O2 can make it up; RPBE's is often many powers of ten above the others', and can give false etching), and the face keeps its structure. In a cycle, residues stay on top and block the face, and a solid that their chemical potentials favour is only noted. The precursor was also run by itself, on the steps that all its cycles on this face share, and once more with its metal's carbides, nitrides, oxides and phosphides free to grow and one atomic layer of the film within reach. Any carbon of its own can also become graphite, with no barrier, in a third such run, and in no other. In those three its own O, and its N except on a nitride, are crowded as its other fragments are. No other solid has a surface of its own, so the model can miss the growth of an oxide that ends a real window. The cycles ended sooner only where they repeated exactly, or were very slow to integrate. Any others are marked as still changing if their deposit varied by over 5% plus 0.005 atoms a nm² in the last 30, unless they swing. A swing's mean can depend on the time steps. The metal and each calculated compound of the film's two elements can grow, with no barrier to nucleation or to mixing, though a bare metal atom reaches a compound only through its pure solid, and one atomic layer of the earlier film can react in each cycle, or in the whole of a reactant's run by itself. Many windows rest on that depth. Si or B that nothing takes up stays adsorbed, so its dose limits itself by assumption. Bare foreign adatoms that are under 1e-20 a site name no solid, unless the face also holds islands of them, or bare carbon chains.", "crowding": "A fragment's binding weakens as in DFT's layers of it, or of one with the same two or more atoms other than H, and steeply beyond the densest, which a small cell can make too sharp for a large ligand. Any other, and NH3, is raised by the layer's spreading pressure times its van der Waals footprint, and if it's volatile by at most its binding. Any attraction in DFT's layers is left out, unless single atoms gather into islands. A gas with a calculated vapour pressure counts as volatile above 1e-4 Pa, a sharp switch that can itself start or stop the growth. Only this cycle's own layers lend their curves, so another cycle on this face may crowd the same fragment differently. A molecule that may lie on top of the layer takes almost no room, so one that evaporates slowly can pile up past a layer. A metal complex's saddle is raised as its reactants are, and any other by the mean of its two sides. There are no hydrogen bonds between unlike species, so NH3 and H2O are hindered too much. In 5678 of our rev-vdW-DF2 calculations of a fragment or a saddle in a layer of another, made after this rule was chosen, the mean rise was 0.52 eV, and 0.80 eV by this rule, whose mean error was 0.50 eV (77% of the rises' mean size). 40% of those layers were of O, CO, Cl or F, and 75% on pure metals. A full layer can jam, since a step's products need their whole size in it, which can give a false lack of growth. Growth can be very sensitive to those sizes: making one residue 7% smaller cut one cycle's a hundredfold, and giving fragments that differ only in H their own sizes, in place of one, moved some onsets by over 200 K, in several functionals alike. The model also assumes that H crowds only H, that bare metal atoms crowd only each other, that a co-reactant's own O, N, halogen, Si, B, Al or Zn species crowd only each other (but for O beside a halide or oxide precursor), and that all the rest crowd each other. In DFT's layers those groups do crowd each other. The assumption stands in for a real layer's defects and for reactions on top of it, so the groups' amounts can add up to more than a real face holds. One further run has a single group."}, "checks_against_measurements": ["This model missed our pass mark against published processes (70% of each outcome right, and temperatures within 50 K, better than guessing their median and 75% in order). So did an earlier version, whose cases guided its changes. It ran at its own doses, on flat faces, and is fitted to no case, but wasn't built blind to any. Growth counted, self-limited or not, at any temperature that the paper tried, unless one foreign solid stayed favoured. The figures are rev-vdW-DF2's. Its new cases are too few for a pass. Of 6 processes that grew the metal, it grew it in 3, but all of those are just old cases with one more dose. In 6 that grew an oxide or a nitride, it grew no metal, but nothing else either. For 7 precursors, its temperatures of decomposition were a mean 219 K from the published ones (42% of the absolute temperature; +162 K with its sign), or 120 K (23%; +40 K) if their carbon can become graphite, against 85 K for guessing their median. Many of the published ones are only upper bounds, and one is disputed. On the old cases, which are no test of the changes, it grew the metal in 19 of the 24 that did (RPBE in 4, and rev-vdW-DF2 in 2 if every adsorbate crowds every other), and wrongly in 3 of the 11 that didn't. It was off by 78 K (16%; +58 K) in 18 lowest reported temperatures of growth, against 47 K for guessing, and by 267 K (50%; +255 K) in 8 of decomposition, or 126 K (24%; +37 K) with graphite, against 86 K. Temperatures outside 50 to 650 °C count as those ends, and without graphite 9 of the 15 precursors didn't decompose below 650 °C. Most of the processes that grew the metal burn the ligands of Ru, Rh or Ir, and none confirms the model's growth from a chloride, or of a silicide or an aluminide.", "The model also missed our pass mark on published processes for Co, Cu, Ni, Pt, W and four nitrides, with no silicide or aluminide among them. They were listed beforehand, but the model was then changed after runs on closely related cycles, and a few weren't calculated. In rev-vdW-DF2 it grew the metal in 13 of 15 that did (7 if every adsorbate crowds every other, and 4 in RPBE), though two of those were only a Cu precursor's own decomposition. The count stayed at 13 until more of nitrogen's steps were added, which made it 14, but that came after these results had been seen, so the gain is no test. It grew the metal in just 2 of 12 more that had been set aside as poorer tests. It grew a conducting nitride in 2 of 10 that did, and only from 450 °C. Of 28 that gave an oxide, another nitride or nothing, it wrongly grew the conductor in 11 (4 with that crowding), and nothing in 14. With O₂ or O₃ as the only co-reactant, all 12 processes of Co, Cu, Ni and W really gave oxides, but it gave the metal in 7. It was off by a mean 122 K (23% of the absolute temperature; +89 K with its sign) in 11 lowest reported temperatures of growth, most of all on the nitrides, against 79 K for guessing their median. In 11 temperatures of decomposition, many only bounds and none on Cu or Ni, it was off by 264 K (51%; +264 K), or 135 K (26%; +84 K) with graphite, against 66 K. Those figures count as 650 °C the 2 that didn't grow below that, and the 7 that didn't decompose (1 with graphite).", "Against the tabulated enthalpies of 26 whole reactions of 12 precursors (halides, carbonyls and RuO₄), for each molecule of precursor, the mean absolute error was 1.57 eV (47% of the mean size) in rev-vdW-DF2, 1.59 (47%) in r²SCAN+rVV10, 1.94 (57%) in optB88-vdW and 1.76 (52%) in RPBE. Every one was too far uphill in every method, so the methods' spread doesn't show this error. VASP repeated three of them in all but RPBE, and was a further 0.05 to 0.36 eV uphill (2% to 13% of the error). In rev-vdW-DF2, 93 differences between them of over 0.3 eV (5.1 on average) were 15% off, and 95% had the right sign. So rev-vdW-DF2 missed our pass mark (0.5 eV and 15%). For 3 that burn two precursors' ligands, the mean absolute error was 5.53 eV (8.9% of the mean size) in rev-vdW-DF2, 4.46 (7.1%) in r²SCAN+rVV10, 5.67 (9.1%) in optB88-vdW and 4.88 (7.8%) in RPBE. So rev-vdW-DF2 missed our pass mark (the same).", "Against 15 barriers of small molecules on Ru, Rh, Ir and NiAl, derived from measurements (three are those of functionals that match molecular beams, one of them RPBE), the mean absolute error was 0.41 eV (46% of the mean size) in rev-vdW-DF2, 0.50 (55%) in r²SCAN+rVV10, 0.35 (39%) in optB88-vdW and 0.16 (18%) in RPBE. On average rev-vdW-DF2 put the 7 from the gas 0.56 eV (77%) too low, the 5 splittings on the surface 0.29 eV (31%) too low and the 3 recombinations 0.28 eV (22%) too high. In rev-vdW-DF2, 29 differences between them of over 0.2 eV (0.87 on average) were 58% off, and 86% had the right sign. So rev-vdW-DF2 missed our pass mark (0.2 eV and 25%, with differences under 50% off and 85% right in sign). RPBE met it. Trends between faces are barely tested. No measured case had a halogen, a precursor or a large ligand, or was on Mo or a silicide.", "Against 9 binding energies of H, O and small molecules on Ru, Rh and Ir, derived from measurements, the mean absolute error was 0.33 eV (29% of the mean size) in rev-vdW-DF2, 0.49 (43%) in r²SCAN+rVV10, 0.33 (29%) in optB88-vdW and 0.29 (25%) in RPBE. In rev-vdW-DF2, all of them were too strong. RPBE's error is mostly that of NH₃ and two alkanes, which it binds too weakly or not at all. In rev-vdW-DF2, 7 differences between them of over 0.2 eV (0.61 on average) were 25% off, and 100% had the right sign. So rev-vdW-DF2 missed our pass mark (0.2 eV and 25%, with differences under 50% off and 85% right in sign). Trends between faces are barely tested. No measured case had a halogen, a precursor or a large ligand, or was on Mo or a compound."], "this_network": {"fragments": 50, "steps": {"with a saddle": 59, "with no saddle on their lowest proposed path": 4, "with an estimated top": 5, "dropped, since a fragment of theirs falls apart by itself": 2}, "layers": 8}, "how_steps_are_given": "Each functional's list is the reaction energy and the barrier (electronic, in eV), and log10 of the rate constant per second at 200, 300 and 400 °C. All are for the bare face, and count from reactants that lie apart, so crowding changes them. A rate is the constant times each reactant's coverage, and a landing's is for one site at its dose's pressure. The bonds and the prefactor are rev-vdW-DF2's, and the prefactor goes with the electronic barrier at 300 °C. The lists of fastest steps rank only scissions, chosen transfers and desorption, and not additions or most other reverse steps, which may be faster.", "cycle": {"simulation": "rev-vdW-DF2's at 250 °C", "outcome": "self-limited growth; a dose converts or removes nearly all of the main solid within reach, so the amounts may depend on that assumed depth", "its last cycle's balance for each Mo atom, to two figures, without traces but with side reactions, which an endless supply of gas can make huge": "140 MoF5(g) + 25 SiH2I2(g) → MoSi2(s) + 59 MoF6(g) + 81 MoF4(g) + 5.4 SiF4(g) + 3.9 SiFI3(g) + 2.3 SiI4(g) + 7.9 SiHI3(g) + 0.87 SiF2(g) + 2.5 SiI2(g) + 21 H2(g) + 0.065 I2(g)", "doubt": "For its gases to leave at 250 °C, the model's crowding has to weaken their binding: MoF4's by at least 1.9 eV, SiHI3's by at least 1.1 eV, SiFI3's by at least 1.2 eV, SiI2's by at least 1.4 eV and SiI4's by at least 1.3 eV. On a real face they may stay, or react in another way.", "route": "One closed route along that cycle's net flows, for one unit of MoSi2. Others run beside it, so its net reaction needn't be the balance.", "net": {"reaction": "MoF5(g) + 27/4 SiH2I2(g) → MoSi2(s) + 1/4 SiF4(g) + 4 SiFI3(g) + 1/2 SiHI3(g) + 13/2 H2(g)", "electronic energy, and free energy at 200, 300 and 400 °C with each gas at 1 bar, in eV": {"rev-vdW-DF2": [-7.14, -8.4, -8.62, -8.87], "r²SCAN+rVV10": [-7.24, -8.5, -8.73, -8.97], "optB88-vdW": [-6.58, -7.84, -8.07, -8.31], "RPBE": [-5.76, -7.02, -7.24, -7.48]}, "agreement": "The functionals agree on the sign at 300 °C, where they differ by up to 1.49 eV, or 18% of its mean size.", "by_other_methods": {"about": "Enthalpy at 298 K, partly from measurement. The gases and the solid's free atoms are in each method, in Gaussians, with rev-vdW-DF2's vibrations. The atoms condense by their elements' measured enthalpies of sublimation (CRC Handbook, 2000), and a compound forms from its elements in rev-vdW-DF2. It has no spin–orbit coupling, whose lowering of a heavy atom would put deposition further downhill. No rate or simulation uses it. Against the tabulated enthalpies of 12 reductions of gaseous halides and oxides by H₂, the mean absolute error was 0.46 eV (20% of the mean size) in ωB97M-V, 0.55 (23%) in ωB97M(2) and 0.35 (15%) in CCSD(T). So ωB97M-V missed our pass mark (0.5 eV and 15%). On the 26 reactions by which the slabs' methods were checked, the mean absolute error was 0.72 eV (21% of the mean size) in ωB97M-V, 0.85 (25%) in ωB97M(2) and 0.32 (9.4%) in CCSD(T). On the 3 that burn ligands, the mean absolute error was 1.68 eV (2.7% of the mean size) in ωB97M-V, 1.68 (2.7%) in ωB97M(2) and 0.32 (2.1%) in CCSD(T) (on the 1 that gave a value). No scored case had Rh or Ir.", "enthalpy_at_25_°C_eV": {"CCSD(T)": -9.19, "ωB97M-V": -8.43, "ωB97M(2)": -8.3}}}, "doses": [{"dose": "MoF5", "sum": "MoF5(g) + 1/4 Si* → MoF4* + 1/4 SiF4(g)", "steps": [{"step": "MoF5(g) → MoF5*", "rev-vdW-DF2": [-3.5, 0.0, 3.8, 3.7, 3.7], "r²SCAN+rVV10": [-3.69, 0.0, 3.6, 3.7, 3.7], "optB88-vdW": [-3.57, 0.0, 3.8, 3.7, 3.7], "RPBE": [-2.13, 0.0, 3.8, 3.7, 3.7]}, {"step": "MoF5* → MoF4* + F*", "rev-vdW-DF2": [-0.61, 0.46, 8.6, 9.4, 10.0], "r²SCAN+rVV10": [-0.61, 0.39, 9.3, 10.0, 10.5], "optB88-vdW": [-0.63, 0.42, 9.0, 9.8, 10.3], "RPBE": [-0.63, 0.36, 9.6, 10.3, 10.8], "bonds_at_the_saddle": "Mo–F 2.90 Å", "log10_prefactor": 13.4}, {"step": "Si* + F* → SiF*", "times": "1/4", "rev-vdW-DF2": [-0.13, 0.6, 6.3, 7.4, 8.2], "r²SCAN+rVV10": [-0.19, 0.7, 5.4, 6.6, 7.5], "optB88-vdW": [-0.09, 0.6, 6.3, 7.4, 8.2], "RPBE": [-0.23, 0.64, 6.0, 7.2, 8.0], "bonds_at_the_saddle": "F–Si 2.33 Å", "log10_prefactor": 12.8}, {"step": "SiF* + F* → SiF2*", "times": "1/4", "rev-vdW-DF2": [-0.43, 0.47, 7.4, 8.3, 8.9], "r²SCAN+rVV10": [-0.4, 0.47, 7.4, 8.3, 8.9], "optB88-vdW": [-0.44, 0.47, 7.4, 8.2, 8.9], "RPBE": [-0.47, 0.52, 6.8, 7.8, 8.5], "bonds_at_the_saddle": "Si–F 2.37 Å", "log10_prefactor": 12.4}, {"step": "SiF2* + F* → SiF3*", "times": "1/4", "rev-vdW-DF2": [-0.62, 0.08, 11.4, 11.6, 11.7], "r²SCAN+rVV10": [-0.75, 0.05, 11.8, 11.9, 12.0], "optB88-vdW": [-0.65, 0.08, 11.5, 11.7, 11.7], "RPBE": [-0.69, 0.13, 10.9, 11.2, 11.4], "bonds_at_the_saddle": "F–Si 2.81 Å", "log10_prefactor": 12.3}, {"step": "SiF3* + F* → SiF4*", "times": "1/4", "note": "Its top is the highest of several saddles.", "rev-vdW-DF2": [0.52, 0.98, 2.0, 3.8, 5.1], "r²SCAN+rVV10": [0.33, 0.92, 2.5, 4.2, 5.5], "optB88-vdW": [0.52, 1.0, 1.8, 3.6, 4.9], "RPBE": [0.37, 1.18, -0.2, 2.0, 3.6], "bonds_at_the_saddle": "F–Si 2.31 Å", "log10_prefactor": 12.4}, {"step": "SiF4* → SiF4(g)", "times": "1/4", "rev-vdW-DF2": [0.28, 0.28, 12.5, 12.8, 13.0], "r²SCAN+rVV10": [0.38, 0.38, 11.4, 11.9, 12.2], "optB88-vdW": [0.35, 0.35, 11.7, 12.1, 12.4], "RPBE": [-0.14, 0.0, 13.0, 13.1, 13.1], "log10_prefactor": 15.2}]}, {"dose": "SiH2I2", "sum": "MoF4* + 27/4 SiH2I2(g) → MoSi2(s) + 4 SiFI3(g) + 1/2 SiHI3(g) + 13/2 H2(g) + 1/4 Si*", "steps": [{"step": "MoF4* → MoF3* + F*", "rev-vdW-DF2": [0.12, 0.84, 3.8, 5.4, 6.5], "r²SCAN+rVV10": [-0.02, 0.72, 5.1, 6.5, 7.4], "optB88-vdW": [0.1, 0.83, 4.0, 5.5, 6.6], "RPBE": [0.0, 0.77, 4.6, 6.0, 7.0], "bonds_at_the_saddle": "Mo–F 2.34 Å", "log10_prefactor": 12.8}, {"step": "SiH2I2(g) → SiH2I2*", "times": "27/4", "rev-vdW-DF2": [-2.84, 0.0, 4.7, 4.6, 4.6], "r²SCAN+rVV10": [-2.76, 0.0, 4.7, 4.6, 4.6], "optB88-vdW": [-2.7, 0.0, 4.7, 4.6, 4.6], "RPBE": [-1.42, 0.0, 4.7, 4.6, 4.6]}, {"step": "MoF3* → MoF2* + F*", "rev-vdW-DF2": [0.12, 0.72, 4.9, 6.3, 7.2], "r²SCAN+rVV10": [0.26, 0.88, 3.2, 4.8, 5.9], "optB88-vdW": [0.11, 0.72, 4.9, 6.2, 7.2], "RPBE": [0.19, 0.74, 4.7, 6.1, 7.0], "bonds_at_the_saddle": "Mo–F 3.03 Å", "log10_prefactor": 12.6}, {"step": "SiH2I2* → SiHI2* + H*", "times": "9/2", "rev-vdW-DF2": [0.0, 7.1, 8.1, 8.8], "r²SCAN+rVV10": [0.02, 0.6, 6.5, 7.7, 8.5], "optB88-vdW": [-0.05, 0.48, 7.8, 8.7, 9.3], "RPBE": [0.02, 7.0, 8.1, 8.8], "bonds_at_the_saddle": "Si–H 3.36 Å", "log10_prefactor": 12.9}, {"step": "SiH2I2* → SiH2I* + I*", "times": "9/4", "note": "In DFT further bonds parted beyond its top.", "rev-vdW-DF2": [-0.01, 0.17, 10.6, 11.0, 11.2], "r²SCAN+rVV10": [-0.07, 0.16, 10.7, 11.0, 11.3], "optB88-vdW": [-0.14, 0.17, 10.7, 11.0, 11.3], "RPBE": [-0.19, 0.18, 10.6, 10.9, 11.1], "bonds_at_the_saddle": "Si–I 2.96 Å", "log10_prefactor": 12.5}, {"step": "SiHI2* → SiI2* + H*", "times": "9/2", "rev-vdW-DF2": [0.24, 0.86, 4.7, 6.2, 7.3], "r²SCAN+rVV10": [0.37, 0.91, 4.3, 5.9, 7.0], "optB88-vdW": [0.26, 0.92, 4.1, 5.7, 6.9], "RPBE": [0.33, 0.84, 4.9, 6.4, 7.4], "bonds_at_the_saddle": "Si–H 2.07 Å", "log10_prefactor": 13.8}, {"step": "MoF2* → MoF* + F*", "rev-vdW-DF2": [0.3, 0.76, 5.0, 6.4, 7.4], "r²SCAN+rVV10": [1.03, 2.1, 4.0, 5.3], "optB88-vdW": [0.28, 0.74, 5.1, 6.5, 7.5], "RPBE": [0.07, 0.56, 7.1, 8.2, 8.9], "bonds_at_the_saddle": "Mo–F 4.05 Å", "log10_prefactor": 13.1}, {"step": "SiH2I* → SiHI* + H*", "times": "9/4", "rev-vdW-DF2": [0.16, 0.23, 11.0, 11.4, 11.6], "r²SCAN+rVV10": [0.21, 0.24, 10.9, 11.2, 11.5], "optB88-vdW": [0.21, 0.32, 10.0, 10.6, 10.9], "RPBE": [0.29, 0.32, 10.1, 10.6, 10.9], "bonds_at_the_saddle": "Si–H 2.36 Å", "log10_prefactor": 13.4}, {"step": "SiHI* → SiI* + H*", "times": "9/4", "note": "Its top isn't a converged saddle, but is held where a learned potential's was. In DFT further bonds parted beyond its top.", "rev-vdW-DF2": [-0.14, 0.0, 13.0, 13.0, 12.9], "r²SCAN+rVV10": [-0.15, 0.04, 12.6, 12.6, 12.6], "optB88-vdW": [-0.13, 0.02, 12.8, 12.7, 12.7], "RPBE": [-0.13, 0.06, 12.3, 12.3, 12.4], "log10_prefactor": 13.0}, {"step": "SiI* → Si* + I*", "times": "9/4", "note": "Its lowest proposed path had no saddle. Any further barrier is the height of a pose on that path over the lowest one.", "rev-vdW-DF2": [-0.36, 0.03, 11.9, 12.0, 12.0], "r²SCAN+rVV10": [-0.42, 0.0, 12.3, 12.2, 12.2], "optB88-vdW": [-0.4, 0.04, 11.8, 11.9, 11.9], "RPBE": [-0.36, 0.08, 11.4, 11.5, 11.6], "log10_prefactor": 12.2}, {"step": "SiI2* + I* → SiI3*", "times": "9/2", "rev-vdW-DF2": [0.27, 0.54, 6.8, 7.8, 8.5], "r²SCAN+rVV10": [0.19, 0.6, 6.2, 7.3, 8.1], "optB88-vdW": [0.27, 0.53, 6.9, 7.9, 8.6], "RPBE": [0.07, 0.56, 6.6, 7.6, 8.4], "bonds_at_the_saddle": "Si–I 2.93 Å", "log10_prefactor": 12.6}, {"step": "SiI3* + H* → SiHI3*, with no saddle by assumption", "times": "1/2", "note": "Many starts of SiHI3* fell apart as they relaxed on the learned potential PET-MAD, so the simulation lets it split and rejoin with no saddle, beside any path that has one. DFT didn't test that.", "reaction_energy_eV": {"rev-vdW-DF2": 0.11, "r²SCAN+rVV10": 0.06, "optB88-vdW": 0.04, "RPBE": 0.22}}, {"step": "SiHI3* → SiHI3(g)", "times": "1/2", "rev-vdW-DF2": [3.08, 3.08, -14.5, -9.0, -5.1], "r²SCAN+rVV10": [2.99, 2.99, -13.6, -8.2, -4.4], "optB88-vdW": [3.07, 3.07, -14.5, -8.9, -5.1], "RPBE": [1.42, 1.42, 3.2, 5.6, 7.3], "log10_prefactor": 18.1}, {"step": "MoF* → Mo* + F*", "rev-vdW-DF2": [0.8, 0.97, 2.1, 3.9, 5.2], "r²SCAN+rVV10": [0.88, 1.09, 0.9, 2.9, 4.3], "optB88-vdW": [0.79, 0.92, 2.7, 4.4, 5.6], "RPBE": [0.95, 1.14, 0.3, 2.4, 3.9], "bonds_at_the_saddle": "Mo–F 2.12 Å", "log10_prefactor": 12.5}, {"step": "SiI3* + F* → SiFI3*", "times": "4", "rev-vdW-DF2": [-0.28, 0.33, 8.7, 9.3, 9.8], "r²SCAN+rVV10": [-0.33, 0.41, 8.0, 8.7, 9.2], "optB88-vdW": [-0.3, 0.31, 9.0, 9.5, 10.0], "RPBE": [-0.12, 0.6, 5.9, 7.0, 7.8], "bonds_at_the_saddle": "F–Si 3.32 Å", "log10_prefactor": 12.3}, {"step": "SiFI3* → SiFI3(g)", "times": "4", "rev-vdW-DF2": [3.13, 3.13, -15.2, -9.6, -5.6], "r²SCAN+rVV10": [3.02, 3.02, -14.0, -8.6, -4.8], "optB88-vdW": [3.14, 3.14, -15.2, -9.6, -5.7], "RPBE": [1.46, 1.46, 2.6, 5.1, 6.9], "log10_prefactor": 18.0}, {"step": "2 H* → H2*", "times": "13/2", "rev-vdW-DF2": [-0.14, 0.15, 11.0, 11.3, 11.5], "r²SCAN+rVV10": [-0.21, 0.1, 11.5, 11.7, 11.8], "optB88-vdW": [-0.1, 0.22, 10.3, 10.7, 11.0], "RPBE": [-0.2, 0.11, 11.4, 11.6, 11.8], "bonds_at_the_saddle": "H–H 1.38 Å", "log10_prefactor": 12.6}, {"step": "H2* → H2(g)", "times": "13/2", "rev-vdW-DF2": [0.61, 0.61, 8.6, 9.6, 10.3], "r²SCAN+rVV10": [0.69, 0.69, 7.7, 8.9, 9.7], "optB88-vdW": [9.3, 10.1, 10.7], "RPBE": [0.38, 0.38, 11.1, 11.6, 12.0], "log10_prefactor": 15.0}, {"step": "Mo* → Mo(s)", "reaction_energy_eV": {"rev-vdW-DF2": -1.89, "r²SCAN+rVV10": -2.04, "optB88-vdW": -1.8, "RPBE": -1.8}}, {"step": "1/2 Mo(s) + Si* → 1/2 MoSi2(s)", "times": "2", "reaction_energy_eV": {"rev-vdW-DF2": -0.36, "r²SCAN+rVV10": -0.43, "optB88-vdW": -0.25, "RPBE": -0.44}}]}]}, "competing_reactions": {"fastest_steps_of_each_reactant_and_ligand": {"MoF5*": [{"step": "MoF5* → MoF4* + F*", "values": "as above"}, {"step": "MoF5* + SiI3* → MoF4* + SiFI3*", "note": "Its top isn't a converged saddle, but is held where a learned potential's was. In DFT further bonds parted beyond its top.", "rev-vdW-DF2": [-0.89, 0.83, 4.6, 6.1, 7.2], "r²SCAN+rVV10": [-0.94, 0.79, 5.0, 6.5, 7.5], "optB88-vdW": [-0.94, 0.79, 5.1, 6.5, 7.5], "RPBE": [-0.75, 0.96, 3.3, 5.0, 6.3], "log10_prefactor": 13.4}, {"step": "MoF5* + Si* → MoF4* + SiF*", "rev-vdW-DF2": [-0.74, 0.9, 3.0, 4.5], "r²SCAN+rVV10": [-0.8, 1.33, -1.1, 1.4, 3.1], "optB88-vdW": [-0.72, 1.14, 1.0, 3.1, 4.6], "RPBE": [-0.86, 1.31, -0.9, 1.6, 3.3], "bonds_at_the_saddle": "Mo–F 1.99 Å, F–Si 2.37 Å", "log10_prefactor": 13.1}, {"step": "MoF5* → MoF5(g)", "rev-vdW-DF2": [3.5, 3.5, -17.8, -11.4, -7.0], "r²SCAN+rVV10": [3.69, 3.69, -19.8, -13.1, -8.4], "optB88-vdW": [3.57, 3.57, -18.5, -12.1, -7.5], "RPBE": [2.13, 2.13, -3.1, 0.7, 3.3], "log10_prefactor": 19.3}], "SiH2I2*": [{"step": "SiH2I2* → SiH2I* + I*", "values": "as above"}, {"step": "SiH2I2* → SiHI2* + H*", "values": "as above"}, {"step": "SiH2I2* → SiH2I2(g)", "rev-vdW-DF2": [2.84, 2.84, -13.0, -7.8, -4.2], "r²SCAN+rVV10": [2.76, 2.76, -12.1, -7.0, -3.6], "optB88-vdW": [2.7, 2.7, -11.5, -6.6, -3.1], "RPBE": [1.42, 1.42, 2.1, 4.7, 6.4], "log10_prefactor": 17.2}]}, "the_precursor_alone": {"about": "One dose and purge of the precursor on the clean face at 400 °C, in rev-vdW-DF2's simulation.", "gases_given_off_less_taken_up_per_nm2": {"MoF5(g)": -3000, "MoF4(g)": 1500, "MoF6(g)": 1500, "SiF4(g)": 10, "MoF3(g)": 0.027}, "left_on_each_nm2": {"MoF4*": 3.4, "F*": 0.43, "MoF3*": 0.074}, "doubt": "For its gases to leave at 400 °C, the model's crowding has to weaken their binding: MoF4's by at least 1.3 eV. On a real face they may stay, or react in another way.", "one_of_its_routes": "MoF5(g) → 1/2 MoF6(g) + 1/2 MoF4(g)", "steps": [{"step": "MoF5(g) → MoF5*", "values": "as above"}, {"step": "MoF5* → MoF4* + F*", "times": "1/2", "values": "as above"}, {"step": "MoF5* + F* → MoF6*", "times": "1/2", "note": "Its top is the highest of several saddles.", "rev-vdW-DF2": [1.81, 1.98, -7.5, -3.8, -1.2], "r²SCAN+rVV10": [1.55, 1.86, -6.2, -2.7, -0.3], "optB88-vdW": [1.68, 1.89, -6.4, -2.9, -0.5], "RPBE": [1.33, 1.75, -5.0, -1.7, 0.6], "bonds_at_the_saddle": "Mo–F 2.13 Å", "log10_prefactor": 13.7}, {"step": "MoF6* → MoF6(g)", "times": "1/2", "rev-vdW-DF2": [1.93, 1.93, -4.7, -1.2, 1.2], "r²SCAN+rVV10": [2.55, 2.55, -11.3, -6.7, -3.5], "optB88-vdW": [2.2, 2.2, -7.5, -3.6, -0.9], "RPBE": [1.13, 1.13, 3.9, 5.8, 7.1], "log10_prefactor": 15.8}, {"step": "MoF4* → MoF4(g)", "times": "1/2", "rev-vdW-DF2": [4.05, 4.05, -23.3, -15.9, -10.8], "r²SCAN+rVV10": [4.04, 4.04, -23.2, -15.9, -10.7], "optB88-vdW": [4.06, 4.06, -23.4, -16.1, -10.9], "RPBE": [2.6, 2.6, -7.8, -3.2, 0.1], "log10_prefactor": 19.7}]}, "by_thermodynamics": {"about": "Each reactant's most favourable overall reaction by itself or with the film, whatever its rate, among the calculated solids and this network's gases, by rev-vdW-DF2's free energy at 300 °C.", "MoF5": {"reaction": "1.321 MoSi2(s) + MoF5(g) → 0.4643 Mo5Si3(s) + 5/4 SiF4(g)", "electronic energy, and free energy at 200, 300 and 400 °C with each gas at 1 bar, in eV": {"rev-vdW-DF2": [-5.12, -5.05, -5.04, -5.03], "r²SCAN+rVV10": [-5.42, -5.34, -5.33, -5.32], "optB88-vdW": [-5.24, -5.17, -5.16, -5.15], "RPBE": [-4.7, -4.63, -4.62, -4.61]}, "agreement": "The functionals agree on the sign at 300 °C, where they differ by up to 0.71 eV, or 14% of its mean size."}, "SiH2I2": {"reaction": "SiH2I2(g) → 1/2 Si(s) + 1/2 SiI4(g) + H2(g)", "electronic energy, and free energy at 200, 300 and 400 °C with each gas at 1 bar, in eV": {"rev-vdW-DF2": [-0.11, -0.29, -0.32, -0.35], "r²SCAN+rVV10": [-0.06, -0.24, -0.27, -0.3], "optB88-vdW": [-0.1, -0.27, -0.3, -0.34], "RPBE": [0.06, -0.11, -0.14, -0.17]}, "agreement": "The functionals agree on the sign at 300 °C, where they differ by up to 0.18 eV, or 70% of its mean size."}}, "decomposition_in_the_gas": {"method": "Single points in Gaussian bases in our DFT code, on PBE0-D3(BJ) structures, for the single steps that a search with the learned potential OrbMol-v2 found likeliest. Saddles have transition-state theory's rates, and bonds that break without one a ceiling, from rejoining at every collision. The rates are for 10 Pa of the vapour in 100 Pa of N2, and are forward ones alone, so less is lost where the products rejoin. Surfaces, chains and routes of several steps aren't counted, and can be far faster. Against 5 measured rates of silanes' and aluminium alkyls' eliminations at high pressure, the rates were off by a mean factor of 18.1 in ωB97M-V, 19.8 in PBE0-D3(BJ) and 86.0 in r²SCAN-D4. As free-energy barriers, in ωB97M-V, 8 differences between them of over 0.2 eV (0.68 on average) were 29% off, and 100% had the right sign. So ωB97M-V missed our pass mark (tenfold, with differences under 50% off and 85% right in sign). No transition metal's rate was checked, nor the slowing at low pressure. These rates aren't in the simulation.", "MoF5": {"fastest_at_400_°C": "MoF5 → MoF4 + F", "log10 of a ceiling on the calculated channels' forward rate per second at 200, 300 and 400 °C": {"ωB97M-V": [-25.5, -18.1, -12.9], "PBE0-D3(BJ)": [-25.1, -17.8, -12.7], "r²SCAN-D4": [-29.7, -21.5, -15.8], "ωB97M(2)": [-26.7, -18.9, -13.6], "CCSD(T)": [-25.3, -17.9, -12.8]}, "notes_on_the_results": {"doubts": ["The splitting of Mo2F10 or Mo3F15 isn't counted as decomposition. In ωB97M-V, 0.483% of the formula units in 10 Pa are single MoF5 at 100 °C, and 100% at 400 °C. The total lacks their reactions with each other, and the oligomers' own channels."]}}, "SiH2I2": {"fastest_at_400_°C": "SiH2I2 → SiHI + HI", "log10 of the calculated channels' forward rate per second at 200, 300 and 400 °C": {"ωB97M-V": [-13.2, -8.7, -5.7], "PBE0-D3(BJ)": [-14.2, -9.5, -6.2], "r²SCAN-D4": [-14.1, -9.3, -6.1], "ωB97M(2)": [-13.8, -9.3, -6.1], "CCSD(T)": [-13.5, -9.0, -5.8]}}}}, "simulated_growth": {"about": "Simulated every 25 °C. Growth is the metal's atoms a nm² in the last cycle, and counts from 0.15. It's unlimited, as in chemical vapour deposition, if it's over 30 or if a dose of the precursor by itself still deposits over a quarter as much after 200 to 1,900 s of it, on the shared steps, which lack any traps or routes that this cycle's add. That deposit may then still be changing, by tenfold or more. What one reactant deposits otherwise is named at about that share, and etching is a net loss of the metal. Such rates assume an endless supply of gas. Self-limited growth needn't be saturated, since the cycle may clear the residues that stop a reactant by itself. A window is where growth is self-limited, the metal's share of the deposit is within 9 at.% of the film's, the precursor doesn't go on depositing with its residues, and no foreign solid is named. One is named only if it's favoured at the end of every dose (in unlimited growth, of the precursor's), among the elements and the incomplete set of compounds, nearly all binary, that were calculated. The face also has to hold over one atom a nm² of each of its foreign elements, even if only in whole ligands, so a solid may be favoured within a window too. Of several, the one that gains most for each of its atoms is named, though another may be more stable. All four functionals put every checked deposition from a halide, a carbonyl or RuO4 too far uphill, by about half of its enthalpy's mean size, so a lack of growth, or etching, may be false even where they agree.", "doubt": "Any metal from the precursor by itself grows at this compound face's rates, though it would soon cover the face, so such growth may be false. MoF3 or MoF4 leaves as fast as its vapour pressure in the model allows at 100 to 175 °C in rev-vdW-DF2; 200 to 325 and 475 °C in r²SCAN+rVV10; 150 to 250 °C in optB88-vdW. That rate is an upper bound, and the pressure can be several powers of ten off, so any etching, onset or end of growth there is unsure. In rev-vdW-DF2 at 175 to 400 °C a dose converts or removes nearly all of the main solid in the one layer within reach, so with a deeper reach it might go on.", "rev-vdW-DF2": {"outcomes": {"50 °C": "no growth of MoSi2", "175 to 625 °C": "self-limited growth; a dose converts or removes nearly all of the main solid within reach, so the amounts may depend on that assumed depth", "650 °C": "etching; a dose converts or removes nearly all of the main solid within reach, so the amounts may depend on that assumed depth"}, "°C": [100, 150, 200, 250, 300, 350, 400], "Mo in a cycle": [4.0, 4.4, 3.8, 3.8, 5.1, 7.0, 12], "Si in a cycle": [8.0, 8.8, 7.7, 7.5, 10, 14, 23], "Mo from the precursor alone": [0, 0, 0, 0, 0.0084, 0.034, 0.12], "at_50_°C_where_the_cycles_give_no_growth": {"left_on_each_nm2": {"Si*": 14, "MoF3*": 4.2}, "most_limiting_step": "The face is still slowly filling with F, of which the doses remove less than they bring."}}, "r²SCAN+rVV10": {"outcomes": {"50 to 125 °C": "no growth of MoSi2", "275 to 650 °C": "self-limited growth; a dose converts or removes nearly all of the main solid within reach, so the amounts may depend on that assumed depth"}, "°C": [100, 150, 200, 250, 300, 350, 400], "Mo in a cycle": [0, 1.9, 4.7, 6.4, 5.0, 4.0, 4.3], "Si in a cycle": [0, 3.8, 9.4, 13, 10, 8.0, 8.6], "Mo from the precursor alone": [0, 0, 0, 0, 0, 0, 0], "at_125_°C_where_the_cycles_give_no_growth": {"left_on_each_nm2": {"Si*": 14, "MoF3*": 4.2, "SiF*": 0.1}, "most_limiting_step": "Si* + F* → SiF*, in the dose and purge of SiH2I2. Its barrier on the bare face is 0.70 eV. Made ten times faster both ways, it raises the growth a few cycles later from 0.005 to 0.06, the most of 21 tried that pile up no residue. Over the last 20 of 200 more cycles the mean growth is 0.12 with that haste, and 0.005 without."}}, "optB88-vdW": {"outcomes": {"50 to 75 °C": "no growth of MoSi2", "225 to 600 °C": "self-limited growth; a dose converts or removes nearly all of the main solid within reach, so the amounts may depend on that assumed depth", "625 to 650 °C": "etching; a dose converts or removes nearly all of the main solid within reach, so the amounts may depend on that assumed depth"}, "°C": [100, 150, 200, 250, 300, 350, 400], "Mo in a cycle": [4.2, 4.5, 6.8, 6.2, 6.3, 7.7, 15], "Si in a cycle": [8.5, 9.0, 14, 12, 13, 15, 29], "Mo from the precursor alone": [0, 0.014, 0, 0, 0.017, 0.046, 0.14], "still_changing_in_the_last_cycle": "50 °C", "at_75_°C_where_the_cycles_give_no_growth": {"left_on_each_nm2": {"Si*": 13, "MoF3*": 4.2, "SiF*": 0.27}, "most_limiting_step": "MoF3* → MoF2* + F*, in the dose and purge of SiH2I2. Its barrier on the bare face is 0.72 eV. Made ten times faster both ways, it raises the growth a few cycles later from 0.0019 to 3.9, the most of 2 tried that pile up no residue. Over the last 20 of 200 more cycles the mean growth is 2.1 with that haste, and 0.0019 without."}}, "RPBE": {"outcomes": {"50 to 100 °C": "no growth of MoSi2", "125 °C": "no growth of MoSi2; a dose converts or removes nearly all of the main solid within reach, so the amounts may depend on that assumed depth", "150 °C": "self-limited growth; a dose converts or removes nearly all of the main solid within reach, so the amounts may depend on that assumed depth", "175 to 275 °C": "no growth of MoSi2; a dose converts or removes nearly all of the main solid within reach, so the amounts may depend on that assumed depth", "300 to 550 °C": "self-limited growth; a dose converts or removes nearly all of the main solid within reach, so the amounts may depend on that assumed depth", "575 to 650 °C": "etching; a dose converts or removes nearly all of the main solid within reach, so the amounts may depend on that assumed depth"}, "°C": [100, 150, 200, 250, 300, 350, 400], "Mo in a cycle": [0, 0.72, 0, 0.0067, 0.4, 1.6, 2.9], "Si in a cycle": [0, 1.4, 0, 0.013, 0.8, 3.1, 5.8], "Mo from the precursor alone": [0, 0, 0, 0, 0, 0, -0.015], "where_the_film_loses_almost_only_Si,_which_can't_last": "50 °C", "at_125_°C_where_the_cycles_give_no_growth": {"left_on_each_nm2": {"I*": 5.5, "MoF4*": 1.6, "MoF3*": 1.1, "F*": 0.69}, "most_limiting_step": "2 I* → I2(g), in the dose and purge of SiH2I2. Its barrier on the bare face is 2.68 eV. Made ten times faster both ways, it raises the growth a few cycles later from 5.7e-07 to 0.3, the most of 52 tried that pile up no residue. Over the last 20 of 200 more cycles the mean growth is 0.3 with that haste, and 5.7e-07 without."}}, "rev-vdW-DF2, if every adsorbate crowds every other": {"50 to 125 °C": "no growth of MoSi2", "300 to 625 °C": "self-limited growth; a dose converts or removes nearly all of the main solid within reach, so the amounts may depend on that assumed depth", "650 °C": "etching; a dose converts or removes nearly all of the main solid within reach, so the amounts may depend on that assumed depth"}, "rev-vdW-DF2, if a metal atom can join or leave the film with one halogen, as at a kink": {"175 to 325 °C": "self-limited growth; a dose converts or removes nearly all of the main solid within reach, so the amounts may depend on that assumed depth", "350 to 400 °C": "unlimited growth; a dose converts or removes nearly all of the main solid within reach, so the amounts may depend on that assumed depth", "425 to 550 °C": "unlimited growth", "575 to 650 °C": "etching; a dose converts or removes nearly all of the main solid within reach, so the amounts may depend on that assumed depth"}}, "one_simulated_cycle": {"about": "Cycle 3 of rev-vdW-DF2's simulation at 250 °C, on each nm². Only the largest amounts are given.", "doses": [{"dose": "MoF5", "gases_given_off_less_taken_up": {"MoF5(g)": -530, "MoF4(g)": 300, "MoF6(g)": 220, "SiF4(g)": 20, "SiF2(g)": 3.3, "[MoF5]2(g)": -0.025}, "left_after_its_purge": {"MoF4*": 3.3, "MoF3*": 0.45}, "change_in_solids": {"MoSi2(s)": -5.0, "Mo(s)": 5.0}}, {"dose": "SiH2I2", "gases_given_off_less_taken_up": {"SiH2I2(g)": -94, "H2(g)": 79, "SiHI3(g)": 30, "SiFI3(g)": 14, "SiI2(g)": 9.3, "SiI4(g)": 8.8, "I2(g)": 0.24}, "left_after_its_purge": {"Si*": 14}, "change_in_solids": {"MoSi2(s)": 8.8, "Mo(s)": -5.0}}]}, "simulated_window_up_to_400_°C": {"rev-vdW-DF2": "75 to 400 °C", "r²SCAN+rVV10": "150 to 400 °C", "optB88-vdW": "100 to 400 °C", "RPBE": "150 and 300 to 400 °C", "agreement": "All have one, and share 150 and 300 to 400 °C.", "rev-vdW-DF2, if every adsorbate crowds every other": "150 to 400 °C", "rev-vdW-DF2, if a metal atom can join or leave the film with one halogen, as at a kink": "50 to 325 °C"}}